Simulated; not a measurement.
{"formula": "Sc3Ni2RhSn3", "space_group": "P-62m", "property": "surface energy and work function", "of": {"face": "(1 1 -2 1)", "terminations": ["Rh, with Sn at 0.16 Å beneath it as cut", "2 Ni, with 2 Sc at 0.27 Å beneath it as cut"]}, "method": {"name": "r²SCAN on a slab", "program": "dft", "known_error": "In our r²SCAN tests, work functions were 0.2 eV too low on average and up to 0.7 (37 faces of 16 crystals), and five elements' mean surface energies within 21% of measurement; compounds' are untested."}, "notes": ["The slab has no spin, so any moment that Ni would take up at the face is left out.", "The surface stress is rough: in our test on one face of a metal, it went from 0.8 to 1.9 N/m with the mesh and the thickness.", "The cut breaks 14.0 Sc–Sn (2.96 to 3.11 Å), 9.4 Sc–Ni (2.85 Å), 4.7 Rh–Sn (2.70 Å), 4.7 Sc–Sc (3.51 Å), 3.1 Ni–Sn (2.65 Å) and 1.6 Sc–Rh (2.88 Å) bonds per nm², for the two new faces together.", "The slab's two sides differ, so its energy and stress are their means, and any pair of numbers is in the order of the terminations.", "The slab is bare and stoichiometric. A learned potential (PET-OMat) chose its cut and starting positions, from which r²SCAN relaxed it, with its middle held. A reconstruction may have been missed, and no other thickness was tried.", "The values leave out spin–orbit coupling."], "values": {"mean_surface_energy_J_per_m2": 1.27, "work_function_eV": [4.41, 3.84], "mean_tensile_surface_stress_averaged_over_directions_N_per_m": 1.2, "outer_atoms_move_out_from_slab_middle_A": [{"Rh": -0.29}, {"Ni": -0.45}]}, "structure": {"cell": {"a": 7.312, "c": 3.507}, "sites": [["Sc", "3f", 0.3934, 0, 0], ["Ni", "2d", "1/3", "2/3", 0.5], ["Rh", "1a", 0, 0, 0], ["Sn", "3g", 0.719, 0, 0.5]], "relaxed_in": "r²SCAN", "starting_structure": "a calculated one from the Open Quantum Materials Database", "slab": {"atoms": 45, "thickness_A": 12.7, "surface_cell": {"a": 8.11, "b": 8.11, "gamma": 102.7}}}, "ground_state": {"method": "r²SCAN", "program": "dft", "energy_above_hull_meV_per_atom": 15, "magnetic_order": "none"}, "run_times": {"this_property": ["The learned potential PET-OMat, first guess at the structure, which DFT may not use (9 atoms): 10 s on 4 vCPUs (AMD EPYC).", "The learned potential PET-OMat, screening and relaxations of candidate slabs, 3 runs (at most 112 atoms): from 57 s (1 face) to 6.3 min (10 faces) on 16 vCPUs, summing to 8.7 min.", "r²SCAN relaxation in a fixed cell, 4 runs (cell with vacuum, 5 steps): from 45 s (27 atoms, 33 k-points) to 86 s (36 atoms, 33 k-points) on 16 vCPUs, summing to 4.3 min.", "r²SCAN single point, 5 runs: from 65 s (18 atoms, 128 k-points, cell with vacuum) to 1.8 min (45 atoms, 49 k-points, cell with vacuum) on 16 vCPUs, summing to 7.0 min.", "r²SCAN single point, 3 runs (9 atoms): from 2.2 min (1,440 k-points) to 3.0 min (1,408 k-points) on 4 vCPUs (Intel Xeon), summing to 7.8 min.", "Together these used 5.9 vCPU-hours.", "These runs were for 4 cuts of its faces together."]}}